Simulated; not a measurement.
{"formula": "MgAg7Zn4", "space_group": "P-1", "property": "plasma frequency and Fermi velocity", "method": {"name": "r²SCAN", "program": "The DFT code and BoltzTraP2 26.3.1", "known_error": "In our tests on 28 metals, its plasma frequencies missed the measured ones by 13% in the median and were mostly too high, most of all in the magnets Fe and FeSn, at 1.7 and 2.6 times the measured."}, "notes": ["The sums over the Fermi surface are at 300 K, without spin–orbit coupling. The plasma frequency is Drude's, unscreened. All electrons are taken to have one mean free path λ, which isn't calculated. Correlations that make electrons heavier are left out."], "caution": "Some of these results are doubtful; see the notes after them.", "structure": {"cell": {"a": 5.09, "b": 5.551, "c": 7.389, "alpha": 77.44, "beta": 73.33, "gamma": 89.13}, "sites": [["Mg", "1a", 0, 0, 0], ["Ag", "1c", 0, 0.5, 0], ["Ag", "2i", 0.1741, 0.913, 0.3459], ["Ag", "2i", 0.3193, 0.3312, 0.6565], ["Ag", "2i", 0.494, 0.7494, 1.0009], ["Zn", "2i", 0.1648, 0.4199, 0.325], ["Zn", "2i", 0.348, 0.825, 0.6683]], "relaxed_in": "r²SCAN", "starting_structure": "a calculated one from the Alexandria database"}, "values": {"plasma_frequency_eV": 7.08, "rms_fermi_velocity_1e5_m_per_s": 11.5, "resistivity_times_mean_free_path_1e-16_ohm_m2": 12.0, "lowest_plasma_frequency_eV": 6.46, "highest_plasma_frequency_eV": 7.75, "resistivity_times_mean_free_path_along_best_axis_1e-16_ohm_m2": 10.5, "resistivity_times_mean_free_path_along_worst_axis_1e-16_ohm_m2": 14.0}, "ground_state": {"method": "r²SCAN", "program": "dft", "energy_above_hull_meV_per_atom": 21, "magnetic_order": "none"}, "notes_on_the_results": {"notes": ["The plasma frequency is 7.75 eV at 24° from [01−1], 6.96 at 22° from a and 6.46 at 13° from [1−1−1], with a root mean square of 7.08. On their own k-mesh, these sums have 0.24 states per eV and atom at the Fermi level.", "The resistivity times λ is 10.5 × 10⁻¹⁶ Ω m² at 25° from the normal to the ac plane, 12.2 at 20° from a and 14.0 at 16° from [1−1−1], with a harmonic mean of 12.0.", "A check of the slopes at some points suggests that the interpolation makes the plasma frequency about 4% too low."]}, "run_times": {"this_property": ["r²SCAN single point with band energies, 27 runs (12 atoms, 240 k-points): from 21 s (bands at 212 k-points) to 42 s (bands at 903 k-points) on 16 vCPUs (AMD EPYC), summing to 16 min.", "BoltzTraP2, band interpolation and Boltzmann transport, 3 runs (12 atoms, 6 bands): from 16 s (212 irreducible k-points) to 28 s (1,486 irreducible k-points) on 4 vCPUs (AMD EPYC), summing to 60 s.", "BoltzTraP2, band interpolation and Boltzmann transport, 2 runs (12 atoms, 6 bands): 49 s (4,370 irreducible k-points) and 7.6 min (12,638 irreducible k-points) on 32 vCPUs (AMD EPYC).", "Together these used 8.8 vCPU-hours."]}}